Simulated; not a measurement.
{"step": "SiH2I2* → SiHI2* + H*", "covered_by": "Cl*, 14 in the cell, or 8.9 a nm²", "face": "IrSi(011)", "about": "Part of a network of reactions for the thermal atomic layer deposition of IrSi on itself. The slab was cut from the crystal at rev-vdW-DF2's lattice (a = 5.556, b = 3.295, c = 6.265 Å), and is 7.4 Å thick, with its lowest 50% of atoms held and Si outermost. In rev-vdW-DF2 it had the lowest surface energy, by only 1 to 3%, of 38 endings of 9 low-index faces that aren't polar, each in its smallest cell, at chemical potentials midway between those of the film's equilibria with its two neighbouring solids. In rev-vdW-DF2's tests of this slab with Cl, CO and an adatom, a finer k-mesh than the energies' moved an energy of adsorption by up to 0.03 eV (1.6%), and more held layers by 0.07 eV (4.1%), where the percentages are of those energies' mean size.", "method": "Plane-wave PAW DFT in our DFT code. rev-vdW-DF2 made the structures and vibrations, from starts that learned potentials proposed, and r²SCAN+rVV10, optB88-vdW and RPBE are single points on those structures. optB88-vdW is close kin to rev-vdW-DF2, so their agreement shows little. RPBE has no dispersion, so it binds large fragments too weakly, to the slab and to each other. A star marks what is adsorbed. Energies are electronic, with no zero-point energy unless they say so. PET-MAD ran with D3 dispersion. The slab is Ir48Si48, with its lowest 48 atoms held, in a cell of 1.57 nm² by 25 Å, with a dipole correction. Its k-mesh is 2×2 shifted for structures and 2×2 shifted for energies, which are extrapolated from a Gaussian smearing of 0.2 eV. Each energy had a search for lower electronic states. rev-vdW-DF2's also tested for a magnet, and the other methods have spin only where it found one. In a bond or a structure the slab's atoms are marked (s) and the layer's (l), and z is from the slab's highest atom under the layer alone. Atoms count as bonded within 1.22 times the sum of their covalent radii plus 0.1 Å, and hollows of different stacking aren't told apart. Wavenumbers are with the slab held still, so by the reduced mass the stretch of a bond to one of its atoms is too low, by up to about half where that atom is much the lighter. The layer is held still too, so the stretch of a heavy atom's bond to one of its light atoms can be several times too low. The layer's copies are spectators, and whatever the equation names is added to them. Every structure has that same count, which stay whole on the slab but are arranged anew, and its energy is taken against the layer alone, as its own search arranged it, which needn't be the lowest way. What is added can squeeze the spectators into the rest of a small cell, which can cost more than on a wide face at this coverage. Only a metal atom that is added, bare or in a complex, may bond to spectators, and not if one of its ligands is their like. Any other bond to one counts as another species, and so as another step. Whether such a layer would form, or last at a process's temperature, isn't tested here. Each reactant and product is at its lowest found, in a cell of its own with the whole layer. But SiH2I2* was sought by landing the free molecule, so a lower form may lie behind a barrier. A path may pass through such a form, and the values still count from the given one.", "the_layer_alone_in_rev-vdW-DF2": {"copies_by_their_bonds": {"Cl to 1 Si": 8, "Cl to 2 Ir": 6}}, "search": "The learned potential PET-MAD began 18 scans and 40 guesses with the bonds half made, tried tops in 112 further arrangements of the spectators, and refined the lowest. DFT tried 1 of its lowest paths, and a lower one may exist. Moves between sites, of the spectators too, are taken to be faster than the step.", "known_errors": ["Against 15 barriers of small molecules on Ru, Rh, Ir and NiAl, derived from measurements (three are those of functionals that match molecular beams, one of them RPBE), the mean absolute error was 0.41 eV (46% of the mean size) in rev-vdW-DF2, 0.50 (55%) in r²SCAN+rVV10, 0.35 (39%) in optB88-vdW and 0.16 (18%) in RPBE. On average rev-vdW-DF2 put the 7 from the gas 0.56 eV (77%) too low, the 5 splittings on the surface 0.29 eV (31%) too low and the 3 recombinations 0.28 eV (22%) too high. In rev-vdW-DF2, 29 differences between them of over 0.2 eV (0.87 on average) were 58% off, and 86% had the right sign. So rev-vdW-DF2 missed our pass mark (0.2 eV and 25%, with differences under 50% off and 85% right in sign). RPBE met it. Trends between faces are barely tested. No measured case had a halogen, a precursor or a large ligand, or was on Mo or a silicide.", "That check is of clean faces. Among spectators only two values were checked, water's binding among O on Ru and CO's barrier to burning among O on Rh (with 0.44 of a layer, against the measured 0.5), and the mean absolute error was 0.18 eV (20% of the mean size) in rev-vdW-DF2, 0.33 (37%) in r²SCAN+rVV10, 0.18 (21%) in optB88-vdW and 0.27 (30%) in RPBE. These are too few for a pass.", "A lower arrangement may exist. A fragment that is no step's reactant has seldom had such a start.", "Of 161 random states and tops on covered faces, a search twice as long from another seed found one lower by over 0.1 eV for 29 (18%), by 1.12 eV at most, and only a higher one for 25. It found one for 1 of the 2 that had none.", "In 14 random cases with no spin in the narrower cells, VASP's r²SCAN+rVV10 gave the saddles' heights over their two ends within 0.008 eV of this program's on average (1.0% of their mean size), and 0.04 eV at worst."], "outcome": "On the lowest proposed path DFT couldn't converge this step's saddle, so the barrier is only an estimate, which may be too high or too low. The top is no stationary point: DFT relaxed it with its reacting coordinates held where PET-MAD's path was highest, and with springs on any other bond within the adsorbate that was about to part. ", "top_above_the_reactants_eV": {"clean": {"rev-vdW-DF2": 0.02, "r²SCAN+rVV10": 0.02, "optB88-vdW": 0.07, "RPBE": 0.0}}, "top_above_the_free_molecule_eV": {"clean": {"rev-vdW-DF2": -0.73, "r²SCAN+rVV10": -0.83, "optB88-vdW": -0.72, "RPBE": 0.25}}, "top_above_the_products_eV": {"clean": {"rev-vdW-DF2": 1.76, "r²SCAN+rVV10": 2.08, "optB88-vdW": 1.58, "RPBE": 1.57}}, "reaction_energy_eV": {"covered": {"rev-vdW-DF2": -1.2, "r²SCAN+rVV10": -1.49, "optB88-vdW": -0.74, "RPBE": 0.41, "range": "1.90 eV, 198% of their mean size (0.75 eV without RPBE)", "signs": "differ, but only by RPBE's"}, "clean": {"rev-vdW-DF2": -1.74, "r²SCAN+rVV10": -2.06, "optB88-vdW": -1.51, "RPBE": -1.57}}, "in_rev-vdW-DF2": {"apart": {"SiH2I2*": "it lies clear of the slab", "H*": "H to 1 Ir", "SiHI2*": "Si to 2 Ir; H to 1 Ir; I to 2 Ir"}, "at_the_top": {"bonds_to_the_slab_Å": {"I1–Si(s)": [2.63], "Si2–Ir(s)": [2.8], "H3–Ir(s)": [1.74]}, "own_bonds_Å": {"I1–Si2": 2.64, "Si2–H3": 1.73, "Si2–H4": 1.48, "Si2–I5": 2.53}, "bader_charge_e": 0.22, "bader_charges_e": {"I1": -0.24, "Si2": 1.65, "H3": -0.29, "H4": -0.56, "I5": -0.33}, "work_function_eV": {"the_layer_alone": 5.97, "with_it": 5.65}, "wavenumbers_cm-1": "58i 32 55 76 83 113 134 221 250 458 598 607 948 1257 2168", "to_the_nearest_spectators_Å": ["H4–Cl(l) 2.55", "I1–Cl(l) 3.37", "I5–Cl(l) 3.44"]}}, "notes": ["SiH2I2* is bound differently on the clean face (I to 1 Si), so the two faces' values are of unlike states.", "In RPBE the reactant lies above the free molecule at this structure, so barriers and rates from that state mean little there."], "doubts": ["Some of these results are doubtful; see the notes after them."], "notes_on_the_results": {"doubts": ["On PET-MAD 7 of 56 starts of SiH2I2* broke up, so it may split where it reaches the slab, as most of those starts put it in a ready hole in the layer. Its state is only the lowest that stayed whole.", "In rev-vdW-DF2 1 of 5 starts of SiH2I2* on the clean face didn't stay as they were. The lowest of those became SiHI2* + H*, 1.28 eV below the given state, which may be short-lived.", "On PET-MAD 29 of 112 starts of SiH2I2* on the clean face broke up, so it may split as it lands. Its state is only the lowest that stayed whole.", "In rev-vdW-DF2 2 of 5 starts of SiHI2* on the clean face didn't stay as they were. The lowest of those became SiHI* + I*, 0.56 eV below the given state, which may be short-lived."]}, "run_times": ["a search for a fragment's layers with the learned potential PET-MAD (120 atoms): 4,595 s on 16 vCPUs (AMD EPYC).", "anneals by molecular dynamics, and relaxations with a learned potential, and not DFT (110 atoms): 106 s on one shared H100.", "relaxations with a learned potential, and not DFT (110 atoms): 1 s on one shared H100.", "rev-vdW-DF2 relaxation of a slab in our DFT code, 5 runs (110 atoms): 137 to 188 s each on 16 vCPUs (AMD EPYC).", "rev-vdW-DF2 single point on a slab in our DFT code, with a search for lower electronic states, 4 runs (110 to 115 atoms): 48 to 576 s each on 16 vCPUs (AMD EPYC, Intel Xeon).", "a search for a fragment's poses with the learned potential PET-MAD (101 atoms): 644 s on 16 vCPUs (AMD EPYC).", "a search for a step's saddles with the learned potential PET-MAD, 2 runs (101 to 115 atoms): 825 to 2,815 s each on 16 vCPUs (AMD EPYC).", "a search for a fragment's poses among spectators with the learned potential PET-MAD (115 atoms): 282 s on 16 vCPUs (AMD EPYC).", "rev-vdW-DF2 search for a saddle and its ends in our DFT code, with the learned potential PET-MAD choosing the steps (115 atoms): 3,249 s on 16 vCPUs (AMD EPYC).", "r²SCAN+rVV10 single point on a slab in our DFT code, with a search for lower electronic states, 2 runs (110 to 115 atoms): 262 to 424 s each on 16 vCPUs (Intel Xeon).", "optB88-vdW single point on a slab in our DFT code, with a search for lower electronic states, 2 runs (110 to 115 atoms): 41 to 50 s each on 16 vCPUs (AMD EPYC).", "RPBE single point on a slab in our DFT code, with a search for lower electronic states, 2 runs (110 to 115 atoms): 31 to 191 s each on 16 vCPUs (AMD EPYC, Intel Xeon).", "rev-vdW-DF2 force constants of an adsorbate by finite differences in our DFT code (115 atoms): 1,957 s on 16 vCPUs (Intel Xeon)."]}